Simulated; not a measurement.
{"formula": "Ba3MgSb2O9", "space_group": "P6_3/mmc", "property": "point defect", "of": {"defect": "Sb on Mg's site"}, "method": {"name": "r²SCAN supercell at one k-point, searched from several starting structures in PBEsol, corrected for its size, and set against HSE06's band edges", "program": "VASP 6.6.1, with our DFT code for the band edges and the permittivity, and pydefect 0.10.1 for the correction"}, "notes": ["Charges from +3 to +1 were calculated, in a supercell of 90 atoms whose images lie 10.1 Å apart. There, at one mean-value k-point, away from Γ, VASP relaxed seven defect structures with PBEsol, and then, with r²SCAN, the best at each charge that the defect held. A relaxation stops, often at its first step in the second functional, once it is predicted to gain under 4 meV more in the first or 8 meV in the second, and that gain is counted. One that runs out of steps may have up to 50 meV left. The size correction (after Kumagai and Oba) uses a static permittivity of 16 to 20 by axis.", "The remaining notes are on the crystal's structure and ground state.", "The gap in r²SCAN is typically 20 to 30% too narrow, by our tests."], "caution": "Some of these results are doubtful; see the notes after them.", "values": {"host_band_gap_eV": 4.82, "stable_charges": [3, 1], "further_charges_may_be_stable": true, "transition_levels": [{"charges": "+3/+1", "above_valence_band_eV": 2.68, "below_conduction_band_eV": 2.14}], "formation_energy_with_fermi_level_at_valence_band_top_eV": {"+3": -6.99, "+2": -4.18, "+1": -1.64}, "formation_energy_with_fermi_level_in_mid_gap_eV": 0.23, "growth_for_these_energies": {"favours_the_defect": "most", "chemical_potentials_from_elements_at_0_K_eV": {"Sb": -0.75, "Mg": -4.73}, "in_equilibrium_with": ["solid Ba₄Sb₂O₉ (structure by analogy)", "solid BaSb₂O₆ from the Materials Project", "solid Ba₂Sb₂O₅ from the Materials Project"]}, "opposite_growth": {"chemical_potentials_from_elements_at_0_K_eV": {"Sb": -5.0, "Mg": -4.85}, "in_equilibrium_with": ["O₂ gas at 1000 K and 1 bar", "solid MgO from the Materials Project", "solid BaO from the Materials Project"], "adds_to_formation_energy_eV": 4.13}, "capture_of_a_carrier": {"charge_before": 1, "captures": "hole", "zero_phonon_line_eV": 2.54, "relaxation_energy_eV": 0.97, "mean_phonon_energy_meV": 75, "huang_rhys_factor": 12.9, "classical_barrier_to_nonradiative_capture_eV": 0.64, "emission_peak_if_radiative_eV": 1.58, "emission_width_at_300_K_eV": 0.67}}, "structure": {"cell": {"a": 5.859, "c": 14.459}, "sites": [["Ba", "2b", 0, 0, 0.25], ["Ba", "4f", "1/3", "2/3", 0.0891], ["Mg", "2a", 0, 0, 0], ["Sb", "4f", "1/3", "2/3", 0.6512], ["O", "6h", 0.5185, 0.037, 0.25], ["O", "12k", 0.1692, 0.3384, 0.5837]], "relaxed_in": "r²SCAN", "starting_structure": "a measured one from the Crystallography Open Database"}, "ground_state": {"method": "r²SCAN", "program": "our DFT code", "energy_above_hull_meV_per_atom": 0, "magnetic_order": "none"}, "notes_on_the_results": {"notes": ["Aligned by the mean electrostatic potential, HSE06's valence-band top lies 0.83 eV below r²SCAN's, and its conduction-band bottom 0.29 eV above r²SCAN's, whose gap is 3.70 eV with the supercell's settings. These values leave out spin–orbit coupling, which hardly changes the ground state's gap. Unless it is said below, a deep level stays put while those edges move, so its depth changes by that edge's shift.", "The level (+3/+1) takes more than one electron at once (negative U), and there the charge +2 lies 0.13 eV higher.", "At a charge of +3, it has 6 O at 1.99 Å, where Mg had 6 O at 2.10 Å. At a charge of +1, it has 6 O at 2.16 Å, where Mg had 6 O at 2.10 Å.", "At a charge of +1 the defect can capture a hole from the valence-band top, which frees 2.54 eV. The atoms then move, by 2.4 amu^½ Å in mass-weighted distance, and give 0.97 eV to phonons, so the emission peaks at 1.58 eV. Of that relaxation, 0.35 eV is the correction for the cell's size, mostly for the ions' polarisation beyond it. The motion and its forces are only those within the cell. By the forces that set off that motion, the phonons' mean energy is 75 meV, and so the Huang–Rhys factor is 13. That makes the band 0.63 eV wide at half its height in the cold, and 0.67 eV at 300 K. The two states' parabolas cross 0.64 eV up, which is the classical barrier to capture without light. Any error in HSE06's gap passes into these energies. This capture is at the level (+2/+1), 2.54 eV above the valence-band top and 2.27 eV below the conduction-band bottom. That isn't among the levels above, since the state at a charge of +2 misses being stable by 0.13 eV where it comes nearest. In that state, with one unpaired electron, it has 6 O at 2.07 Å, where Mg had 6 O at 2.10 Å. Stiff modes rule the phonons' mean energy, so the Huang–Rhys factor is a lower bound. The hole is taken from its band's edge, though by this method it first traps itself in this crystal, by 0.45 eV, which would lower the zero-phonon line by as much. In our tests in GaN, this method's emission peaks were 0.15 to 0.9 eV too low.", "No run was made at a negative charge, since the search stops where PBEsol shows no level of the defect's own for more electrons, so such a state isn't ruled out. No search was made for a distortion that traps its electron on the host's atoms, and one so light is taken to stay free.", "No charge more negative than +1 was calculated. The defect may rearrange again to take more carriers, so which of those are stable isn't known.", "These numbers aren't settled, and are only for information. With the Fermi level at the valence-band top, the formation energy came out at 3.16 eV at a charge of 0. Counted from the valence-band top, the runs put the level (+1/0) at 4.80 eV.", "O₂ is taken as no richer than at 1000 K and 1 bar, and all else is at 0 K. With the Fermi level less than 2.33 eV above the valence-band top its energy is below zero, so it would form until it had pushed the Fermi level back.", "Only the nearest neighbours are listed, so longer bonds may be left out. HSE06 often makes so wide a gap too narrow, by a few tenths of an eV or, in the widest, by over 2 eV, so levels may lie further from one edge or both than is given, and one just inside the true gap may be missed. The edges' error also passes into the formation energies of charged states, and of those with a shallow or localised carrier."], "on_the_method": {"known_error": "This sort of defect wasn't checked systematically, but donors' levels deeper than 0.1 eV were 0.4 eV from measured ones on average, and anion vacancies' 0.6 eV; formation energies were 0.5 eV off for Schottky and Frenkel pairs, nearly all in halides, and a like calculation of neutral oxygen vacancies was 0.8 eV off."}}, "run_times": {"this_property": ["Our DFT code, HSE06 single point with band energies (30 atoms, 32 k-points, bands at 1 k-point): 1.9 min on 16 vCPUs (AMD EPYC).", "Our DFT code, r²SCAN single point with band energies (30 atoms, 50 k-points, bands at 4 k-points): 24 s on 4 vCPUs (AMD EPYC).", "Our DFT code, r²SCAN DFPT Γ-point phonons, permittivity and Born charges with their ground state (30 atoms, 32 k-points, further k-points of its own for the field's response): 2.5 min on 16 vCPUs (Intel Xeon).", "pydefect, finite-size charge corrections, 12 runs: 2 to 3 s each on 4 vCPUs, summing to 30 s.", "Its runs, timed or not, include those on the perfect crystal, and any on an element, but not those behind its hull of competing phases."]}}